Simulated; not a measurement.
{"formula": "V3WFe2", "space_group": "Cmmm", "property": "relaxed structure and formation energy", "method": {"name": "r²SCAN", "program": "dft", "known_error": "On magnetic metals in our tests, it missed measured formation enthalpies by 0.08 eV per atom and volumes by 2% on average. Its competing phases and elements may have used any of our builds. Put on one zero, their energies agreed within 0.13 meV per atom in nine of ten, but about one magnetic run in fifty ended in another state."}, "notes": ["A learned potential took the relaxation's first steps, and DFT finished it. No distortion of lower symmetry was looked for, except any that an order of spins or orbitals brings, so the crystal may be unstable against one.", "The values with spin–orbit coupling rest on a further run, with no atom moved and the spins started along c. All the others leave it out.", "The hull is built from a list of measured and predicted phases of these elements, in the same method. Most of those were relaxed by a learned potential and then loosely by DFT, which in a few left the potential's cell as it was.", "In our tests the cohesive energies of 22 transition metals missed by 0.4 eV per atom on average, and a compound carries its elements' errors in proportion.", "The states at the Fermi level are averaged over about 0.1 eV.", "A label such as V1 counts that element's sites, in the structure's order.", "The formation energy is relative to bcc V, bcc W and ferromagnetic bcc Fe.", "Our list of phases has no other structure of this formula, so none was compared.", "r²SCAN puts the magnetic metals Cr, Fe and Co too low in energy beside many of their compounds, so one that has been made can seem unstable, most of all where that element is among its competing phases. In our tests, the formation energies of CoSb, Co₂P, Zr₂Co, HfCo₂, FeGe, FeSi and Cr₃Si lay about 0.1 to 0.2 eV per atom above measured ones, but those of Pt's alloys with Cr or Fe (CrPt₃, FePt, FePt₃ and Fe₃Pt) lay about as far below.", "r²SCAN can give a metal moments that are too large, or that the real one lacks, and can choose the wrong order."], "values": {"formation_energy_eV_per_atom": -0.041, "energy_above_hull_meV_per_atom": 61, "cohesive_energy_eV_per_atom": 5.26, "band_gap_eV": 0.0, "states_at_fermi_level_per_eV_per_atom": 0.73, "unenhanced_sommerfeld_coefficient_mJ_per_K2_per_mol_of_atoms": 1.73, "density_g_per_cm3": 9.35, "volume_Å3_per_atom": 13.27, "magnetic_order": "ferrimagnetic", "kind_of_order_is_decided_in_this_method": true, "net_moment_μB_per_formula_unit": 1.52, "formation_energy_with_spin_orbit_eV_per_atom": -0.036, "band_gap_with_spin_orbit_eV": 0.0, "states_at_fermi_level_with_spin_orbit_per_eV_per_atom": 0.73, "dimensions_of_bonding": 3, "is_polar": false, "nearest_neighbours_Å": {"V–Fe": 2.55, "V–W": 2.58}, "neighbours": {"V1": "6 Fe (4 at 2.56 and 2 at 2.61 Å), 2 W at 2.58 Å and 6 V (1 at 2.89, 4 at 2.98 and 1 at 3.04 Å)", "V2": "5 Fe at 2.55 to 2.59 Å, 3 W (2 at 2.60 and 1 at 2.64 Å) and 6 V at 2.90 to 3.03 Å", "W": "8 V (2 at 2.58, 4 at 2.60 and 2 at 2.64 Å), 4 Fe at 2.97 Å and 2 W at 3.04 Å", "Fe1": "8 V (4 at 2.59 and 4 at 2.61 Å), 2 Fe at 2.97 Å and 4 W at 2.97 Å", "Fe2": "8 V (4 at 2.55 and 4 at 2.56 Å) and 6 Fe (2 at 2.97 and 4 at 2.99 Å)", "Fe3": "8 V (2 at 2.56, 4 at 2.57 and 2 at 2.58 Å), 2 W at 2.97 Å and 4 Fe at 2.99 Å"}, "lowest_mixture_of_other_formulas": [{"formula": "V3Fe", "space_group": "P4/mmm", "share_of_atoms": 0.4, "formation_energy_eV_per_atom": -0.085, "structure_is_by_analogy": true}, {"formula": "VFe2", "space_group": "I4/mmm", "share_of_atoms": 0.35, "formation_energy_eV_per_atom": -0.127, "structure_is_by_analogy": true}, {"formula": "VW2", "space_group": "I4/mmm", "share_of_atoms": 0.25, "formation_energy_eV_per_atom": -0.096, "structure_is_from": "OQMD"}], "energy_above_that_mixture_meV_per_atom": 61}, "structure": {"cell": {"a": 4.234, "b": 12.687, "c": 5.931}, "sites": [["V", "4k", 0, 0, 0.2564], ["V", "8n", 0, 0.3346, 0.2554], ["W", "4i", 0, 0.1642, 0], ["Fe", "2b", 0.5, 0, 0], ["Fe", "2c", 0.5, 0, 0.5], ["Fe", "4j", 0, 0.1666, 0.5]], "relaxed_in": "r²SCAN", "before_relaxation": {"source": "a guess, made by putting other elements into a known structure and scaling its cell", "space_group": "Cmmm", "cell": {"a": 4.158, "b": 12.469, "c": 5.886}, "sites": [["V", "4k", 0, 0, 0.2467], ["V", "8n", 0, 0.3321, 0.246], ["W", "4i", 0, 0.1651, 0], ["Fe", "2b", 0.5, 0, 0], ["Fe", "2c", 0.5, 0, 0.5], ["Fe", "4j", 0, 0.1661, 0.5]]}}, "run_times": {"relaxation_and_ground_state": ["The learned potential PET-OMat, first guess at the structure, which DFT may not use (12 atoms): 11 s on 4 vCPUs (AMD EPYC).", "r²SCAN single point (12 atoms, 72 k-points, spin-polarised): 74 s on 4 vCPUs (Intel Xeon).", "r²SCAN single point (12 atoms, 270 k-points, spin-polarised, light settings): 23 s on 16 vCPUs (AMD EPYC).", "r²SCAN relaxation, 2 runs (spin-polarised, 6 steps): 33 s (12 atoms, 270 k-points) and 55 s (24 atoms, 150 k-points) on 16 vCPUs (Intel Xeon).", "r²SCAN single point (12 atoms, 270 k-points, light settings): 25 s on 4 vCPUs (Intel Xeon).", "r²SCAN single point, 89 runs (spin-polarised): from 6 s to 93 s (both of those: 12 atoms, 270 k-points, light settings) on 16 vCPUs, summing to 38 min.", "r²SCAN single point with band energies (12 atoms, 540 k-points, bands at 244 k-points, spin-polarised): 26 s on 16 vCPUs (AMD EPYC).", "r²SCAN single point with density of states (12 atoms, 144 k-points, 1,152-point k-mesh for the density of states, spin-polarised): 11 s on 16 vCPUs (AMD EPYC).", "r²SCAN+SOC single point with density of states (12 atoms, 144 k-points, 1,152-point k-mesh for the density of states): 72 s on 16 vCPUs (Intel Xeon).", "Together these used 11 vCPU-hours."]}}